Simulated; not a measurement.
{"formula": "Ca2IrBiN", "space_group": "P4/mmm", "property": "Mössbauer parameters", "of": {"nucleus": "193Ir"}, "method": {"name": "r²SCAN", "program": "dft", "known_error": "These runs use's own PAW data, which differ from the ground state's."}, "notes": ["Spin–orbit coupling is left out, which can move the gradients at and beside Ir and Bi. In our tests it moved some heavy elements' by next to nothing, and Bi's in Bi₂Se₃ by over half."], "values": {"sites": {"Ir": {"isomer_shift_mm_per_s": 1.51, "quadrupole_splitting_mm_per_s": -8.81, "Vzz_1e21_V_per_m2": -57.1, "asymmetry": 0, "Vzz_axis": "along c (towards a neighbouring N)"}}}, "structure": {"cell": {"a": 5.427, "c": 3.713}, "sites": [["Ca", "2e", 0, 0.5, 0.5], ["Ir", "1a", 0, 0, 0], ["Bi", "1c", 0.5, 0.5, 0], ["N", "1b", 0, 0, 0.5]], "relaxed_in": "r²SCAN", "starting_structure": "a calculated one from the Alexandria database"}, "ground_state": {"method": "r²SCAN", "program": "dft", "energy_above_hull_meV_per_atom": 97, "magnetic_order": "none"}, "notes_on_the_results": {"notes": ["The parameters are for atoms at rest. Velocities are for the γ ray of 73 keV. The splitting has the sign of eQVzz, for the ground level's tabulated quadrupole moment Q of +751 mb (Stone, IAEA, INDC(NDS)-0833, 2021).", "By Löwdin's projections in the DFT code, Ir's d orbitals hold 7.76 electrons, and dxy + dx²−y² − (dxz + dyz)/2 − dz² is +1.06, with z along the axis of Vzz. These counts move charge from anions to cations, so they compare only between sites with like neighbours, and to about 0.03 electron. A positive imbalance makes Vzz more positive, but uneven p orbitals, which aren't counted, often outweigh it.", "The isomer shift is against Ir metal, from the density at the nucleus by a straight line that is fitted to the measured shifts of 7 sites. So few sites make the known error itself unsure, and five of them are complex ions, which we calculated in salts of our own choice."]}, "run_times": {"this_property": ["r²SCAN single point with electric field gradients (5 atoms, 3,564 k-points): 46 s on 4 vCPUs (Intel Xeon).", "r²SCAN single point with electric field gradients on a coarser k-mesh as a check (5 atoms, 1,764 k-points): 30 s on 4 vCPUs (Intel Xeon).", "r²SCAN single point (5 atoms, 800 k-points): 15 s on 4 vCPUs (AMD EPYC).", "Together these used 6.1 vCPU-minutes."]}}